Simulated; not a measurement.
{"formula": "C7H8BiBr3Te", "space_group": "P2_1/c", "property": "orbital make-up of the electronic states", "method": {"name": "r²SCAN+rVV10, with Löwdin's projections of the states", "program": "our DFT code", "known_error": "In our tests on 61 crystals, our DFT code and VASP agreed within 0.05 eV on a centre and 1 point on a share nine times in ten, but another choice of orbitals often changes a share by 10 to 60% of itself, and typically moves a centre by 0.1 eV, or by 0.3 for an early metal's d and 0.7 for a metal's p."}, "notes": ["Our DFT code projects the states on free atoms' orbitals, made orthogonal by Löwdin's method, and our own script averages over energy, so counts and shares are approximate.", "A shell's centre is the mean energy of the middle 80% of its filled states, over all its element's atoms, and its marks are the means around their 10% and 90% points. Its count includes its share of the bonds, so a formally empty shell has one too.", "The shares of the highest filled and the lowest empty state are means over any states that are degenerate with them. Those within 0.3 eV can differ, since a flatter band nearby can outweigh that state.", "The rest of the states lies in shells that aren't named, such as most elements' outer s, or in no orbital, as between the atoms.", "These states are calculated without spin–orbit coupling, which would split Bi 6p, Br 4p and Te 5p.", "The remaining notes are on the crystal's structure and ground state.", "Without spin–orbit coupling, the gap in r²SCAN+rVV10 of a compound of Pb, Bi or Po can be far wider than the real one, as it is in PbTe and Bi₂Te₃.", "With spin–orbit coupling a gap in r²SCAN+rVV10 is usually too narrow, so it needn't be nearer the real one than the gap without."], "caution": "The crystal's structure or ground state is in some doubt; see the notes after the results.", "values": {"filled_shells": {"Bi 6s": {"electrons_per_atom": 2.0, "centre_eV": -9.69, "lower_mark_eV": -12.9, "upper_mark_eV": -3.2}, "Bi 6p": {"electrons_per_atom": 2.2, "centre_eV": null, "lower_mark_eV": null, "upper_mark_eV": -1.6}, "C 2p": {"electrons_per_atom": 3.2, "centre_eV": null, "lower_mark_eV": null, "upper_mark_eV": -1.0}, "H 1s": {"electrons_per_atom": 0.7, "centre_eV": -5.38, "lower_mark_eV": -9.4, "upper_mark_eV": -2.8}, "Te 5s": {"electrons_per_atom": 1.7, "centre_eV": -10.44, "lower_mark_eV": -14.1, "upper_mark_eV": -4.8}, "Te 5p": {"electrons_per_atom": 3.6, "centre_eV": null, "lower_mark_eV": null, "upper_mark_eV": -0.2}, "Br 4p": {"electrons_per_atom": 5.4, "centre_eV": -1.72, "lower_mark_eV": -3.4, "upper_mark_eV": -0.8}}, "shares_within_0.3_eV_of_the_valence_band_top_percent": {"C 2p": 32, "Te 5p": 30, "Br 4p": 25, "Bi 6p": 6, "Bi 6s": 4, "H 1s": 1, "the rest": 1}, "shares_within_0.3_eV_of_the_conduction_band_bottom_percent": {"Bi 6p": 49, "Br 4p": 17, "Te 5p": 16, "C 2p": 8, "H 1s": 1, "the rest": 8}, "shares_of_the_highest_filled_state_percent": {"Te 5p": 36, "Br 4p": 28, "C 2p": 24, "Bi 6s": 5, "Bi 6p": 5, "H 1s": 1, "the rest": 1}, "shares_of_the_lowest_empty_state_percent": {"Bi 6p": 48, "Br 4p": 19, "Te 5p": 15, "C 2p": 6, "H 1s": 1, "Te 5s": 1, "the rest": 10}}, "structure": {"cell": {"a": 8.417, "b": 6.745, "c": 22.68, "beta": 100.33}, "sites": [["Bi", "4e", 0.0197, 0.2437, 0.4475], ["C", "4e", 0.1391, 0.621, 0.3335], ["C", "4e", 0.256, 0.2135, 0.2812], ["C", "4e", 0.2916, 0.0619, 0.2441], ["C", "4e", 0.3389, 0.2223, 0.3401], ["C", "4e", 0.4074, 0.58, 0.7656], ["C", "4e", 0.4558, 0.0814, 0.362], ["C", "4e", 0.4893, 0.5702, 0.8245], ["H", "4e", 0.0372, 0.5275, 0.3148], ["H", "4e", 0.2069, 0.668, 0.2994], ["H", "4e", 0.1657, 0.1775, 0.7635], ["H", "4e", 0.1005, 0.7517, 0.8567], ["H", "4e", 0.2295, 0.0555, 0.198], ["H", "4e", 0.4186, 0.1785, 0.6586], ["H", "4e", 0.4331, 0.698, 0.7363], ["H", "4e", 0.4779, 0.589, 0.0923], ["Te", "4e", 0.2981, 0.0461, 0.8987], ["Br", "4e", 0.1018, 0.6087, 0.1627], ["Br", "4e", 0.1788, 0.0887, 0.069], ["Br", "4e", 0.2378, 0.5829, 0.9815]], "relaxed_in": "r²SCAN+rVV10", "starting_structure": "a measured one from the Crystallography Open Database"}, "ground_state": {"method": "r²SCAN+rVV10", "program": "our DFT code", "energy_above_hull_meV_per_atom": 131, "magnetic_order": "none"}, "notes_on_the_results": {"notes": ["Part of Bi 6p lies far down, among the s bands, which pull its lower mark down to −11.5 eV, and can pull its centre too, which comes out at −3.73 eV, so neither is given as a value.", "Part of C 2p lies far down, among the s bands, which pull its lower mark down to −10.9 eV, and can pull its centre too, which comes out at −4.79 eV, so neither is given as a value.", "Part of Te 5p lies far down, among the s bands, which pull its lower mark down to −7.1 eV, and can pull its centre too, which comes out at −2.49 eV, so neither is given as a value.", "Energies are from the valence-band top, and states are counted down to −12 eV, or −17 for Bi 6s, Bi 6p, C 2p, Te 5s, Te 5p and Br 4p. A shell may have gaps between its marks, so its centre is a mean and needn't be a level. Weight in a distant band can pull a mark far out, and the centre too.", "The remaining notes are on the crystal's structure and ground state.", "The ground state's band edges weren't searched for again with spin–orbit coupling, so its gap with that may be too wide."]}, "run_times": {"this_property": ["Our DFT code, r²SCAN+rVV10 single point with density of states (80 atoms, 36 k-points, 189-point k-mesh for the density of states): 4.6 min on 16 vCPUs (AMD EPYC)."]}}